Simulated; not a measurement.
{"formula": "AuSbO4", "space_group": "Cc", "property": "effective masses", "method": {"name": "r²SCAN without spin–orbit coupling or phonons, as the bare bands' conductivity masses, averaged over each edge's carriers at 300 K", "program": "The DFT code and BoltzTraP2 26.3.1", "known_error": "We have no test on the edges of a gap that may lie between d levels, whose masses depend strongly on the functional."}, "notes": ["A carrier's mass is the harmonic mean over directions.", "The distance to the next band is the least at one k-point, among the states within 0.1 eV of the edge.", "Spin–orbit coupling on its heavy atoms can change the masses markedly.", "Coordinates of k are in the reciprocal axes of the conventional cell.", "The remaining notes are on the crystal's structure and ground state.", "With spin–orbit coupling a gap in r²SCAN is usually too narrow, so it needn't be nearer the real one than the gap without."], "caution": "Some of these results are doubtful; see the notes after them.", "values": {"electron_mass_mₑ": 0.42, "electron_masses_by_direction_mₑ": {"at 2° from the normal to the ab plane": 0.35, "along b": 0.43, "at 2° from a": 0.52}, "electron_density_of_states_mass_mₑ": 0.42, "effective_density_of_conduction_states_at_300_K_per_cm3": 6.9e+18, "conduction_bottom_at": "Γ", "distance_to_the_next_conduction_band_eV": 0.38, "hole_mass_mₑ": 2.2, "hole_masses_by_direction_mₑ": {"at 10° from the normal to the bc plane": 1.1, "along b": 4.1, "at 10° from c": 5.0}, "hole_density_of_states_mass_mₑ": 6.4, "effective_density_of_valence_states_at_300_K_per_cm3": 4.1e+20, "valence_top_at": "near k = (0.05, 0.61, −0.21)", "distance_to_the_next_valence_band_eV": 0.17}, "structure": {"cell": {"a": 6.79, "b": 8.841, "c": 5.526, "beta": 118.63}, "sites": [["Au", "4a", 0, 0.1133, 0], ["Sb", "4a", 0.022, 0.3668, 0.5155], ["O", "4a", 0.1416, 0.2375, 0.3344], ["O", "4a", 0.192, 0.2169, 0.8453], ["O", "4a", 0.3258, 0.4813, 0.6613], ["O", "4a", 0.4198, 0.0227, 0.2314]], "relaxed_in": "r²SCAN", "starting_structure": "a calculated one from the Alexandria database"}, "ground_state": {"method": "r²SCAN", "program": "dft", "energy_above_hull_meV_per_atom": 78, "magnetic_order": "none"}, "notes_on_the_results": {"notes": ["The gap of these bands, 0.94 eV, is well under HSE06's with spin–orbit coupling, 1.72, so their edges may be other states than the real ones, or have other shapes.", "The remaining notes are on the crystal's structure and ground state.", "Another structure of this formula, one from Alexandria in space group Cmmm, lies 35 meV per atom below the crystal.", "In our tests on compounds of Rh, Ir, Pd, Pt or Au with oxygen or a halogen, so narrow a gap in r²SCAN was typically 45 to 65% narrower than HSE06's, which may itself be too wide."]}, "run_times": {"this_property": ["r²SCAN single point with band energies, 5 runs (12 atoms, 180 k-points): from 6 s (bands at 109 k-points) to 36 s (bands at 320 k-points) on 16 vCPUs, summing to 90 s.", "r²SCAN single point with band energies (12 atoms, 180 k-points, bands at 1 k-point): 14 s on 4 vCPUs (AMD EPYC).", "BoltzTraP2, band interpolation and Boltzmann transport (12 atoms, 4 bands, 627 irreducible k-points): 10 s on 4 vCPUs (AMD EPYC).", "Together these used 26 vCPU-minutes."]}}